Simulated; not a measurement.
{"formula": "Cs3LiCe2Se6", "space_group": "C2/m", "property": "relaxed structure and formation energy", "method": {"name": "r²SCAN+rVV10", "program": "dft", "known_error": "On compounds with a large volume per atom in our tests, it missed measured formation enthalpies by 0.06 eV per atom and volumes by 1.7% on average. Its competing phases and elements may have used any of our builds. Put on one zero, their energies agreed within 0.13 meV per atom in nine of ten, but about one magnetic run in fifty ended in another state."}, "notes": ["A learned potential took the relaxation's first steps, and DFT finished it. No distortion of lower symmetry was looked for, except any that an order of spins or orbitals brings, so the crystal may be unstable against one.", "The hull is built from a list of measured and predicted phases of these elements, in the same method. Most of those were relaxed by a learned potential and then loosely by DFT, which in a few left the potential's cell as it was.", "A label such as Cs1 counts that element's sites, in the structure's order.", "The formation energy is relative to bcc Cs, bcc Li, fcc Ce and trigonal Se.", "Our list of phases has no other structure of this formula, so none was compared.", "r²SCAN leaves the 4f electron of trivalent Ce at the Fermi level, which can make an insulator a metal. A partly filled 4f shell has several states in r²SCAN, and a calculation can end in one that is up to 0.1 eV per atom above the lowest.", "The gap in r²SCAN+rVV10 is typically 20 to 30% too narrow, by our tests."], "caution": "Some of these results are doubtful; see the notes after them.", "values": {"formation_energy_eV_per_atom": -1.699, "energy_above_hull_meV_per_atom": 46, "cohesive_energy_eV_per_atom": 4.1, "band_gap_eV": 1.22, "gap_is_direct": false, "least_direct_gap_eV": 1.25, "density_g_per_cm3": 4.92, "volume_Å3_per_atom": 32.59, "magnetic_order": "none", "dimensions_of_bonding": 3, "is_polar": false, "nearest_neighbours_Å": {"Ce–Se": 2.86, "Li–Se": 2.94, "Cs–Se": 3.55}, "neighbours": {"Cs1": "6 Se (2 at 3.55 and 4 at 3.61 Å)", "Cs2": "6 Se (2 at 3.56, 2 at 3.57 and 2 at 3.60 Å)", "Li": "6 Se (2 at 2.94 and 4 at 3.01 Å) [LiSe₆ octahedron, angles 84 to 96°]", "Ce": "6 Se (4 at 2.86 and 2 at 2.87 Å) [CeSe₆ octahedron, angles 83 to 95°]", "Se1": "2 Ce at 2.86 Å, 1 Li at 2.94 Å and 3 Cs (1 at 3.55 and 2 at 3.57 Å)", "Se2": "2 Ce at 2.86 and 2.87 Å, 1 Li at 3.01 Å and 3 Cs (1 at 3.56, 1 at 3.60 and 1 at 3.61 Å)"}, "lowest_mixture_of_other_formulas": [{"formula": "CsCeSe2", "space_group": "R-3m", "share_of_atoms": 0.452, "formation_energy_eV_per_atom": -2.023, "structure_is_by_analogy": true}, {"formula": "Cs2Li2CeSe4", "space_group": "C2/m", "share_of_atoms": 0.375, "formation_energy_eV_per_atom": -1.664, "structure_is_from": "Alexandria"}, {"formula": "Cs2Se3", "space_group": "Cmc2_1", "share_of_atoms": 0.119, "formation_energy_eV_per_atom": -1.013, "structure_is_from": "the Materials Project"}, {"formula": "CsCe2Se6", "space_group": "Immm", "share_of_atoms": 0.054, "formation_energy_eV_per_atom": -1.599, "structure_is_by_analogy": true}], "energy_above_that_mixture_meV_per_atom": 46}, "structure": {"cell": {"a": 7.392, "b": 12.838, "c": 8.593, "beta": 106.42}, "sites": [["Cs", "2a", 0, 0, 0], ["Cs", "4g", 0, 0.342, 0], ["Li", "2d", 0, 0.5, 0.5], ["Ce", "4h", 0, 0.1671, 0.5], ["Se", "4i", 0.2169, 0, 0.6809], ["Se", "8j", 0.2361, 0.3259, 0.6879]], "relaxed_in": "r²SCAN+rVV10", "before_relaxation": {"source": "a calculated one from the Alexandria database", "space_group": "C2/m", "cell": {"a": 7.523, "b": 13.053, "c": 8.64, "beta": 106.62}, "sites": [["Cs", "2a", 0, 0, 0], ["Cs", "4g", 0, 0.341, 0], ["Li", "2d", 0, 0.5, 0.5], ["Ce", "4h", 0, 0.1673, 0.5], ["Se", "4i", 0.214, 0, 0.6796], ["Se", "8j", 0.2364, 0.325, 0.6857]]}}, "notes_on_the_results": {"notes": ["Through its 6 Se, Li shares edges with 6 Ce. Through its 6 Se, Ce shares edges with 3 Li and 3 Ce. That count leaves out Cs.", "No moments survive from a start with parallel spins.", "The band gap is indirect, from a point near k = (0.39, 0.39, −0.2) to the zone-boundary point k = (0, 0, 0.5). The least direct gap lies at a point near k = (0.39, 0.39, −0.2). Here k is in the reciprocal axes of the conventional cell.", "Its Ce comes out tetravalent, with no moment, which is doubtful in a compound without N, O, F or Cl: in our tests Ce was trivalent in all 30 such compounds that had a gap and a measured structure, though most of their formulas ask for that. So the real crystal, if it exists, may have moments on Ce, and then a narrower gap or none, whatever the method's usual error."]}, "run_times": {"relaxation_and_ground_state": ["The learned potential PET-MAD, first guess at the structure, which DFT may not use (12 atoms): 8 s on 4 vCPUs (AMD EPYC).", "r²SCAN+rVV10 single point (12 atoms, 3×3×3 k-mesh, spin-polarised): 30 s on 4 vCPUs (Intel Xeon).", "r²SCAN+rVV10 relaxation, 2 runs (12 atoms): 17 s (3×3×3 k-mesh, 6 steps) and 20 s (100 k-points, 2 steps) on 16 vCPUs (Intel Xeon).", "r²SCAN+rVV10 single point with band energies, 3 runs (12 atoms, 3×3×3 k-mesh): from 9 s (bands at 34 k-points) to 35 s (bands at 77 k-points) on 16 vCPUs (Intel Xeon), summing to 57 s.", "Together these used 28 vCPU-minutes."]}}